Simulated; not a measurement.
{"molecule": "NbH2", "what": "The cross section and rate for the ionisation of niobium dihydride by electrons, with its polarisability, in the gas", "formula": "H2Nb", "about": "Each species is calculated as one molecule in vacuum, in its lowest form found. Molecules are chosen to fill series, and some have never been made.", "series": ["The ions of MH2, in the gas", "The ions of NbX2, in the gas", "The ions of NbHₙ, in the gas"], "method": {"structure": "The lowest form found of the neutral, a quartet, from starts that the learned potential OrbMol-v2 proposed. It was relaxed in ωB97X-D3(BJ), in PySCF.", "cross_section": "The binary-encounter-Bethe (BEB) model of Kim and Rudd (Phys. Rev. A 50, 3954), a formula with no fitted constant, on the binding and kinetic energies of Hartree–Fock orbitals from PySCF 2.15.1. Those are in def2-TZVP. The level with the largest share (95%) of the orbital that ωB97X-D3(BJ)'s ion lacks is moved to ωB97M-V's vertical ionisation energy, as is any that lies above that, and the others keep Hartree–Fock's energies, which are often too deep. The rates depend strongly on those levels, so they're rougher than the peak. It's the total over all the ions that a collision gives, but leaves out excitation followed by autoionisation. Orbitals of like energies are listed together. Atoms beyond Ne have that basis uncontracted, and SBKJC core potentials, after Huo and Kim (Chem. Phys. Lett. 319, 576). Ionisation from those cores is left out.", "on_G₀W₀'s_levels": "The same sum, on ωB97X-D3(BJ)'s orbitals in that basis, with their binding energies from PySCF's G₀W₀ (density-fitted, by analytic continuation), and with no level moved. Each estimates a band of the photoelectron spectrum, without spin–orbit coupling, though beyond about 20 eV a real band often breaks up into satellites. Levels that DFT puts deeper than 40 eV only keep DFT's energies, and are marked so. A level's make-up is Löwdin's, in the free atoms' orbitals. Each spin has levels of its own, which only roughly stand for the ion's multiplets.", "dipole_and_polarisability": "ωB97M-V without its VV10 term, in PySCF, with all electrons in x2c-TZVPPall and diffuse functions. The polarisability is the electronic part alone, from the dipole in small static fields."}, "checks_against_measurements": ["On 1 measured peak cross section of a transition metal's compound, BEB on Hartree–Fock's levels is off by 0.30 Å² (2.0%), but that is too few to judge. BEB on G₀W₀'s levels is off by 9.7%.", "The rates, and the cross sections away from the peak, aren't checked.", "On 23 measured first photoelectron bands of transition metals' compounds (mostly closed shells), G₀W₀ is off by a mean of 0.25 eV (2.6%) and at most 0.7 eV, which passes the limit of 5% that was set beforehand. Their deeper levels aren't checked.", "On 16 measured polarisabilities (of hydrides, halides, three metallocenes and OsO4), ωB97M-V is off by a mean of 0.31 Å³ (3.6%), which passes the limit of 6% that was set beforehand, as do its trends. It had no case like this one, so this counts as unchecked."], "doubts": ["Some of these results are doubtful; see the notes after them."], "vertical_ionisation_energy_eV": {"ωB97M-V": 7.53, "PBE0-D3(BJ)": 7.64, "r²SCAN-D4": 7.7, "B2GP-PLYP-D3(BJ)": 7.55, "CCSD(T)": 7.58}, "Hartree–Fock_orbitals_[binding_eV,kinetic_eV,electrons]": [[8.4, 25.4, 1, "moved to the ionisation energy"], [9.5, 43.3, 2], [10.6, 18.5, 1], [10.7, 24.0, 1], [11.4, 15.6, 1], [11.7, 23.9, 1], [42.5, 46.3, 2], [43.6, 45.5, 1], [47.2, 44.9, 3], [72.8, 31.1, 1], [76.0, 30.5, 1]], "BEB_cross_section_Å²": {"8 eV": 0.0696, "10 eV": 0.443, "12 eV": 1.22, "15 eV": 2.66, "20 eV": 4.39, "30 eV": 6.13, "50 eV": 6.98, "70 eV": 6.93, "100 eV": 6.46, "200 eV": 4.88, "500 eV": 2.78, "1000 eV": 1.66}, "its_peak": {"eV": 57, "Å²": 7.01}, "BEB_rate_coefficient_for_Maxwellian_electrons_m³_per_s": {"kT = 2 eV": {"value": 6.4e-16, "with_the_methods'_highest_and_lowest_ionisation_energies": [6e-16, 6.4e-16]}, "kT = 3 eV": {"value": 3.7e-15, "with_the_methods'_highest_and_lowest_ionisation_energies": [3.6e-15, 3.7e-15]}, "kT = 5 eV": {"value": 1.8e-14, "with_the_methods'_highest_and_lowest_ionisation_energies": [1.7e-14, 1.8e-14]}, "kT = 10 eV": {"value": 6.9e-14, "with_the_methods'_highest_and_lowest_ionisation_energies": [6.8e-14, 6.9e-14]}}, "on_G₀W₀'s_levels": {"G₀W₀_levels_[binding_eV,kinetic_eV,electrons,make-up]": [[7.8, 27.9, 1, "52% Nb 4d, 41% Nb 5s"], [8.0, 43.8, 2, "97% Nb 4d"], [10.0, 20.8, 1, "69% H 1s, 26% Nb 4d"], [10.3, 23.2, 1, "62% H 1s, 34% Nb 4d"], [10.8, 16.6, 1, "62% H 1s, 20% Nb 5s"], [11.1, 20.7, 1, "54% H 1s, 28% Nb 4d"], [39.1, 45.9, 2, "100% Nb 4p"], [40.2, 45.4, 1, "98% Nb 4p", "DFT's"], [41.7, 45.2, 3, "99% Nb 4p", "DFT's"], [65.1, 31.2, 1, "99% Nb 4s", "DFT's"], [66.7, 31.0, 1, "99% Nb 4s", "DFT's"]], "BEB_cross_section_Å²": {"8 eV": 0.0348, "10 eV": 0.674, "12 eV": 1.72, "15 eV": 3.3, "20 eV": 5.14, "30 eV": 6.94, "50 eV": 7.82, "70 eV": 7.73, "100 eV": 7.18, "200 eV": 5.39, "500 eV": 3.05, "1000 eV": 1.83}, "its_peak": {"eV": 56, "Å²": 7.84}, "BEB_rate_coefficient_for_Maxwellian_electrons_m³_per_s": {"kT = 2 eV": 8.6e-16, "kT = 3 eV": 4.8e-15, "kT = 5 eV": 2.2e-14, "kT = 10 eV": 8e-14}, "agreement": "Its first level, at 7.79 eV, is 4% above ωB97M-V's vertical ionisation energy. Its peak is 12% above that on Hartree–Fock's levels, and its rate at kT = 3 eV is 28% above theirs."}, "in_ωB97M-V": {"dipole_moment_D": 2.8, "mean_polarisability_Å³": "It has no value, since the dipole didn't change linearly with the field."}, "atoms_in_ωB97X-D3(BJ)_Å": "Nb 0.000 0.000 0.000; H -0.289 -1.755 0.159; H 1.432 0.715 0.820", "notes_on_the_results": {"doubts": ["The lowest state of NbH2⁺ at the neutral's structure differs from the neutral's by more than one electron's orbital, so a spectrum's first strong band may be another's."]}, "run_times": ["ωB97X-D3(BJ) relaxations of a neutral species, with its vibrations, and its single points in four functionals and with spin–orbit coupling, and its ions at that structure, its Hartree–Fock orbitals and its dipole in small fields, in PySCF (3 atoms): 252 s on 4 vCPUs (AMD EPYC).", "ωB97X-D3(BJ) single points of a neutral and its cation, with the neutral's Hartree–Fock orbitals and G0W0 levels, in PySCF (3 atoms): 29 s on 4 vCPUs (AMD EPYC)."]}